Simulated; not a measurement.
{"formula": "Ca6VO8", "space_group": "I4/mmm", "property": "relaxed structure and formation energy", "method": {"name": "r²SCAN+U (U = 1 eV on V)", "program": "dft", "known_error": "On oxides and halides with a U in our tests, it missed measured formation enthalpies by 0.03 eV per atom and volumes by 1% on average. Its competing phases and elements may have used any of our builds. Put on one zero, their energies agreed within 0.13 meV per atom in nine of ten, but about one magnetic run in fifty ended in another state."}, "notes": ["A learned potential took the relaxation's first steps, and DFT finished it. No distortion of lower symmetry was looked for, except any that an order of spins or orbitals brings, so the crystal may be unstable against one.", "The hull is built from a list of measured and predicted phases of these elements, in the same method. Most of those were relaxed by a learned potential and then loosely by DFT, which in a few left the potential's cell as it was.", "The energies of the metals with a U, and of O₂, F₂ and Cl₂, each have a shift that is fitted to measured formation enthalpies.", "A label such as Ca1 counts that element's sites, in the structure's order.", "The formation energy is relative to fcc Ca, V's fitted energy and O₂'s fitted energy.", "Our list of phases has no other structure of this formula, so none was compared.", "In our tests on six oxides and oxyhalides of Ti or V with one d electron, the gap in r²SCAN with a U was 0.1 to 0.7 eV too narrow in three, but about 0.8 too wide in the three whose measured gaps are only 0.1 to 0.2 eV.", "r²SCAN+U can choose the wrong magnetic order, or give one to a crystal that really has none.", "A U can give moments to a compound with one d electron that really has none, as it does the metal SrVO₃, and VO₂, whose ions really pair.", "With a U, an order of the d orbitals can distort a crystal far more than it really does."], "caution": "Some of these results are doubtful; see the notes after them.", "structure": {"cell": {"a": 6.633, "c": 9.419}, "sites": [["Ca", "4c", 0, 0.5, 0], ["Ca", "8f", 0.25, 0.25, 0.25], ["V", "2a", 0, 0, 0], ["O", "4d", 0, 0.5, 0.25], ["O", "4e", 0, 0, 0.2148], ["O", "8h", 0.2104, 0.2104, 0]], "relaxed_in": "r²SCAN+U (U = 1 eV on V)", "before_relaxation": {"source": "a calculated one from the Alexandria database", "space_group": "Fm-3m", "cell": {"a": 9.482}, "sites": [["Ca", "24d", 0, 0.25, 0.25], ["V", "4a", 0, 0, 0], ["O", "8c", 0.25, 0.25, 0.25], ["O", "24e", 0.2132, 0, 0]]}}, "values": {"formation_energy_eV_per_atom": -3.15, "energy_above_hull_meV_per_atom": 28, "band_gap_eV": 1.11, "gap_is_direct": false, "least_direct_gap_eV": 1.16, "density_g_per_cm3": 3.36, "volume_Å3_per_atom": 13.82, "magnetic_order": "ferromagnetic", "kind_of_order_is_decided_in_this_method": false, "net_moment_μB_per_formula_unit": 1.0, "dimensions_of_bonding": 3, "is_polar": false, "nearest_neighbours_Å": {"V–O": 1.97, "Ca–O": 2.35}, "neighbours": {"Ca1": "6 O (2 at 2.35 and 4 at 2.37 Å) [CaO₆ octahedron, angles 72 to 108°]", "Ca2": "6 O (2 at 2.35, 2 at 2.37 and 2 at 2.38 Å) [CaO₆ octahedron, angles 73 to 107°]", "V": "6 O (4 at 1.97 and 2 at 2.02 Å) [VO₆ octahedron]", "O1": "6 Ca at 2.35 Å", "O2": "1 V at 2.02 Å and 4 Ca at 2.37 Å", "O3": "1 V at 1.97 Å and 4 Ca (2 at 2.37 and 2 at 2.38 Å)"}, "shortest_distances_of_other_pairs_Å": {"Ca–Ca": 3.32, "Ca–V": 3.32}, "lowest_mixture_of_other_formulas": [{"formula": "CaO", "space_group": "Fm-3m", "share_of_atoms": 0.64, "formation_energy_eV_per_atom": -3.293, "structure_is_from": "the Materials Project"}, {"formula": "Ca5V3O12", "space_group": "Pnma", "share_of_atoms": 0.267, "formation_energy_eV_per_atom": -3.032, "structure_is_from": "the Materials Project"}, {"formula": "CaV2O4", "space_group": "P2_1/c", "share_of_atoms": 0.093, "formation_energy_eV_per_atom": -2.81, "structure_is_from": "the Materials Project"}], "energy_above_that_mixture_meV_per_atom": 28}, "notes_on_the_results": {"notes": ["The lowest orders that were compared lie within 1 meV per magnetic atom of each other, so in this method the crystal would order only below about 10 K, if at all, unless other pairs of spins couple more strongly.", "The crystal's structure is within 0.1 Å of space group Fm-3m.", "The crystal's relaxation began in space group Fm-3m with 15 atoms in the primitive cell, and didn't keep that symmetry.", "Through its 6 O, each Ca shares edges with 8 Ca and 2 V, and corners with 6 Ca (Ca–O–Ca 162 to 180°). Through its 6 O, V shares edges with 12 Ca.", "The magnetic order is undecided, since the lowest states are too close to rank with confidence.", "The gap depends on the order: in r²SCAN+U and on the same k-points, another state, with opposed spins and no net moment, has a gap that is 0.16 eV wider.", "Occupations of the d shells' natural orbitals, out of 1 for each spin, with U = 1 eV on V: V, majority 0.99, 0.36, 0.33, 0.21, 0.20 and minority 0.31, 0.30, 0.17 × 2, 0.13.", "The electrons with a U may settle in several states, and this is the lowest that a search found in this cell. The orbitals with a U have less symmetry than the starting structure, and the atoms were free to follow.", "The band gap is indirect, from the zone-boundary point k = (0, 0, 1) to Γ. Both edges of the gap belong to the majority spin. The least direct gap within one spin lies at the zone-boundary point k = (0, 0, 1). Here k is in the reciprocal axes of the conventional cell."]}, "run_times": {"relaxation_and_ground_state": ["The learned potential PET-OMat, first guess at the structure, which DFT may not use (15 atoms): 7 s on 4 vCPUs (Intel Xeon).", "r²SCAN+U single point (15 atoms, 4×4×4 k-mesh, spin-polarised): 14 s on 4 vCPUs (AMD EPYC).", "r²SCAN+U search for the lowest filling of the orbitals, 3 runs (15 atoms, 16 k-points, spin-polarised, light settings): 9 s to 3.9 min each on 4 vCPUs (AMD EPYC), summing to 5.7 min.", "r²SCAN+U single point, 11 runs: from 10 s (15 atoms, 48 k-points, light settings) to 31 s (30 atoms, 24 k-points, spin-polarised, light settings) on 4 vCPUs (AMD EPYC), summing to 3.4 min.", "r²SCAN+U single point, 2 runs (30 atoms, spin-polarised, light settings): 10 s (24 k-points) and 13 s (32 k-points) on 16 vCPUs (AMD EPYC).", "r²SCAN+U relaxation (15 atoms, 4×4×4 k-mesh, spin-polarised, 5 steps): 26 s on 4 vCPUs (AMD EPYC).", "r²SCAN+U relaxation, 5 runs (spin-polarised): from 9 s (15 atoms, 48 k-points, 3 steps) to 31 s (30 atoms, 108 k-points, 2 steps) on 16 vCPUs (AMD EPYC), summing to 1.7 min.", "r²SCAN+U single point with band energies, 3 runs (15 atoms, 6×6×6 k-mesh, spin-polarised): from 14 s (bands at 16 k-points) to 20 s (bands at 76 k-points) on 16 vCPUs (AMD EPYC), summing to 52 s.", "Together these used 87 vCPU-minutes."]}}